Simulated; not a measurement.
{"formula": "Zr5Mn", "space_group": "P4/mmm", "property": "relaxed structure and formation energy", "method": {"name": "r²SCAN", "program": "dft", "known_error": "On magnetic metals in our tests, it missed measured formation enthalpies by 0.08 eV per atom and volumes by 2% on average. Its competing phases and elements may have used any of our builds. Put on one zero, their energies agreed within 0.13 meV per atom in nine of ten, but about one magnetic run in fifty ended in another state."}, "notes": ["A learned potential took the relaxation's first steps, and DFT finished it. No distortion of lower symmetry was looked for, except any that an order of spins or orbitals brings, so the crystal may be unstable against one.", "The hull is built from a list of measured and predicted phases of these elements, in the same method. Most of those were relaxed by a learned potential and then loosely by DFT, which in a few left the potential's cell as it was.", "In our tests the cohesive energies of 22 transition metals missed by 0.4 eV per atom on average, and a compound carries its elements' errors in proportion.", "The states at the Fermi level are averaged over about 0.1 eV.", "A label such as Zr1 counts that element's sites, in the structure's order.", "The formation energy is relative to ω-Zr (lower in r²SCAN than its usual form) and antiferromagnetic δ-Mn (lower in r²SCAN than its usual form).", "r²SCAN can give a metal moments that are too large, or that the real one lacks, and can choose the wrong order."], "caution": "Some of these results are doubtful; see the notes after them.", "structure": {"cell": {"a": 3.177, "c": 13.021}, "sites": [["Zr", "1a", 0, 0, 0], ["Zr", "2g", 0, 0, 0.3531], ["Zr", "2h", 0.5, 0.5, 0.1765], ["Mn", "1d", 0.5, 0.5, 0.5]], "relaxed_in": "r²SCAN", "before_relaxation": {"source": "a calculated one from the Alexandria database", "space_group": "P4/mmm", "cell": {"a": 3.23, "c": 11.987}, "sites": [["Zr", "1a", 0, 0, 0], ["Zr", "2g", 0, 0, 0.3704], ["Zr", "2h", 0.5, 0.5, 0.1859], ["Mn", "1d", 0.5, 0.5, 0.5]]}}, "values": {"formation_energy_eV_per_atom": 0.034, "energy_above_hull_meV_per_atom": 76, "cohesive_energy_eV_per_atom": 5.25, "band_gap_eV": 0.0, "states_at_fermi_level_per_eV_per_atom": 1.13, "unenhanced_sommerfeld_coefficient_mJ_per_K2_per_mol_of_atoms": 2.67, "density_g_per_cm3": 6.46, "volume_Å3_per_atom": 21.9, "magnetic_order": "ferromagnetic", "kind_of_order_is_decided_in_this_method": false, "net_moment_μB_per_formula_unit": 3.34, "dimensions_of_bonding": 3, "is_polar": false, "nearest_neighbours_Å": {"Zr–Mn": 2.95, "Zr–Zr": 3.18}, "neighbours": {"Zr1": "12 Zr (4 at 3.18 and 8 at 3.21 Å) [cuboctahedron]", "Zr2": "4 Mn at 2.95 Å and 8 Zr (4 at 3.18 and 4 at 3.22 Å) [cuboctahedron]", "Zr3": "12 Zr (4 at 3.18, 4 at 3.21 and 4 at 3.22 Å) [cuboctahedron]", "Mn": "8 Zr at 2.95 Å and 4 Mn at 3.18 Å [cuboctahedron]"}, "lowest_mixture_of_other_formulas": [{"formula": "Zr", "share_of_atoms": 0.75}, {"formula": "ZrMn2", "space_group": "P6_3/mmc", "share_of_atoms": 0.25, "formation_energy_eV_per_atom": -0.171, "structure_is_from": "the Materials Project"}], "energy_above_that_mixture_meV_per_atom": 76}, "notes_on_the_results": {"notes": ["Another structure of this formula, one from Alexandria in space group Cmmm, lies 38 meV per atom above the crystal.", "The magnetic order is undecided, since the lowest states are too close to rank with confidence."]}, "run_times": {"relaxation_and_ground_state": ["The learned potential PET-OMat, first guess at the structure, which DFT may not use (6 atoms): 12 s on 4 vCPUs (AMD EPYC).", "r²SCAN single point, 12 runs (spin-polarised): from 17 s (6 atoms, 400 k-points, light settings) to 92 s (12 atoms, 200 k-points, light settings) on 4 vCPUs (Intel Xeon), summing to 8.1 min.", "r²SCAN single point, 6 runs (spin-polarised): from 9 s (12 atoms, 200 k-points, light settings) to 88 s (24 atoms, 108 k-points, light settings) on 16 vCPUs, summing to 3.5 min.", "r²SCAN relaxation, 2 runs (6 atoms, 288 k-points, spin-polarised): 6 s (2 steps) and 26 s (7 steps) on 16 vCPUs (Intel Xeon).", "r²SCAN single point with band energies (6 atoms, 676 k-points, bands at 175 k-points, spin-polarised): 24 s on 16 vCPUs (Intel Xeon).", "Together these used 1.7 vCPU-hours."]}}